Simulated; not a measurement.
{"formula": "CsYbCoO3", "space_group": "Cmcm", "property": "orbital make-up of the electronic states", "method": {"name": "r²SCAN+U (U = 2.3 eV on Co), with Löwdin's projections of the states", "program": "our DFT code", "known_error": "In our tests on eleven compounds of Cr to Ni, VASP's U, which acts on other orbitals than our DFT code's, gave the d states 1 to 9 points more of the valence edge, in one made the lowest empty state another band's, and moved the d states' centre up by up to 0.4 eV and the anion's p down by up to 0.6 in the five where those were compared, while another choice of orbitals often changes a share by 10 to 60% of itself."}, "notes": ["Our DFT code projects the states on free atoms' orbitals, made orthogonal by Löwdin's method, and our own script averages over energy, so counts and shares are approximate.", "A shell's centre is the mean energy of the middle 80% of its filled states, over all its element's atoms, and its marks are the means around their 10% and 90% points. Its count includes its share of the bonds, so a formally empty shell has one too.", "What a shell has below the lowest energy that is counted, as in the 2s bands of N, O and F, is left out, so its count can be short.", "Energies are from the valence-band top, and states are counted down to −12 eV, or −17 for Cs 5p. A shell may have gaps between its marks, so its centre is a mean and needn't be a level. Weight in a distant band can pull a mark far out, and the centre too.", "The U lowers the filled states of the shell that it acts on and raises the empty ones, so these figures depend on its size.", "The shares of the highest filled and the lowest empty state are means over any states that are degenerate with them. Those within 0.3 eV can differ, since a flatter band nearby can outweigh that state.", "The rest of the states lies in shells that aren't named, such as most elements' outer s, or in no orbital, as between the atoms. Most metals' empty p shells aren't projected on, so their neighbours' counts and shares take in part of that weight.", "The empty d shell of Cs isn't projected on, so the other atoms' shares take in part of that weight.", "The d shell of Yb is wide enough to take in part of the neighbours' states, so its weight in the filled states can be too high.", "These states are calculated without spin–orbit coupling, which would split Cs 5p and Yb 4f.", "The remaining notes are on the crystal's structure and ground state.", "r²SCAN binds trivalent Yb too weakly, by about 0.6 eV for each Yb atom beyond its usual error, and divalent YbCl₂ by 0.4, in our tests against measurement. It also puts Yb's filled 4f levels too high, which narrows the gap of a compound of divalent Yb or closes it.", "Beside the open 4f shell of trivalent Ce, Eu or Yb, the gap in r²SCAN+U usually opens at the 4f levels, and was 4 to 8 times too narrow in our tests on five oxides.", "r²SCAN+U can choose the wrong magnetic order, or give one to a crystal that really has none."], "caution": "The crystal's structure or ground state is in some doubt; see the notes after the results.", "values": {"filled_shells": {"Cs 5p": {"electrons_per_atom": 5.9, "centre_eV": -8.39, "lower_mark_eV": -9.2, "upper_mark_eV": -7.4}, "Yb 5d": {"electrons_per_atom": 1.3, "centre_eV": -3.55, "lower_mark_eV": -6.3, "upper_mark_eV": -1.8}, "Yb 4f": {"electrons_per_atom": 13.1, "centre_eV": -1.65, "lower_mark_eV": -2.8, "upper_mark_eV": -0.7}, "Co 3d": {"electrons_per_atom": 7.2, "centre_eV": -3.35, "lower_mark_eV": -5.4, "upper_mark_eV": -0.6}, "O 2p": {"electrons_per_atom": 5.1, "centre_eV": -2.83, "lower_mark_eV": -4.9, "upper_mark_eV": -0.9}}, "shares_within_0.3_eV_of_the_valence_band_top_percent": {"O 2p": 43, "Co 3d": 33, "Yb 4f": 20, "Yb 5d": 1, "the rest": 3}, "shares_within_0.3_eV_of_the_conduction_band_bottom_percent": {"Yb 4f": 85, "O 2p": 12, "Co 3d": 1, "the rest": 1}, "shares_of_the_highest_filled_state_percent": {"O 2p": 44, "Co 3d": 37, "Yb 4f": 18, "the rest": 1}, "shares_of_the_lowest_empty_state_percent": {"Yb 4f": 87, "O 2p": 11, "Co 3d": 1, "the rest": 1}}, "structure": {"cell": {"a": 3.525, "b": 13.249, "c": 9.089}, "sites": [["Cs", "4c", 0, 0.2753, 0.25], ["Yb", "4a", 0, 0, 0], ["Co", "4c", 0, 0.5484, 0.25], ["O", "4c", 0, 0.9724, 0.25], ["O", "8f", 0, 0.3994, 0.5522]], "relaxed_in": "r²SCAN+U (U = 2.3 eV on Co)", "starting_structure": "a calculated one from the Open Quantum Materials Database"}, "ground_state": {"method": "r²SCAN+U", "program": "our DFT code", "energy_above_hull_meV_per_atom": 27, "magnetic_order": "antiferromagnetic"}, "notes_on_the_results": {"notes": ["The highest energy at which Cs 5p holds most of the states is −7.33 eV, and the next band begins 1.70 eV above that.", "The remaining notes are on the crystal's structure and ground state.", "The electrons with a U may settle in several states, and this is the lowest that a search found in this cell.", "The ground state's band edges weren't searched for again with spin–orbit coupling, so its gap with that may be too wide."]}, "run_times": {"this_property": ["Our DFT code, r²SCAN+U single point with density of states (24 atoms, 100 k-points, 432-point k-mesh for the density of states, spin-polarised): 6.7 min on 16 vCPUs (Intel Xeon)."]}}